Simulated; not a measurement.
{"film": "amorphous Ga–Zn oxide (Ga:Zn = 1:5)", "defect": "one added H", "method": "Plane-wave PAW DFT in VASP 6.6.1, with the potentials In_d, Ga_d_GW, Zn, O and H, at 450 eV, in a periodic amorphous cell of about 72 metal atoms, made self-consistent at the one k-point (¼, ¼, ¼). Each run begins with a rough one in PBEsol, which in a charged cell gives a BRMIX warning, as it starts from neutral atoms. Every run is a single point at a structure that r²SCAN relaxed in our DFT code, in a cell that a learned potential had quenched. A defect's structure is a minimum from a search about one site. It needn't be the lowest there, nor its charge the stable one. The cell has one defect for about 100 O, and a uniform background cancels any charge. Its O are matched to the perfect film's by the least movement, which also names any vacant site, and a distance from the defect is from the nearest of that site and its H. r²SCAN and LAK are meta-GGAs, and HSE06 is a screened hybrid. A quadrupole coupling, as NMR sees it, is C_Q = eQV_zz/h, where V_zz is the largest principal value in size of the electric field gradient at the nucleus, with the atoms at rest and no spin. η is that tensor's asymmetry, from 0 to 1, and near 1 the sign of C_Q means little. Q is 2.85783 for ²H, −25.58 for ¹⁷O, 772 for ¹¹⁵In, 107 for ⁷¹Ga and 122 for ⁶⁷Zn, in mb (Pyykkö, Mol. Phys. 116, 1328, 2018), the last good to 8%. The cores are frozen, so their polarisation is left out. The atoms described are any H, any hydroxyl's O, the nearest metal to any H on metal and, where electrons are trapped, the nearby metal or pair of metals whose spheres gain most s electrons in r²SCAN. Beside an H, those must also match the metals that hold the electrons in our DFT code. If that leaves no O or no metal, the most changed one is added, which is that within 4 Å whose 1s level the defect moves most, up or down. In, Ga and Zn count as bonded to O within 2.65, 2.35 and 2.5 Å, and to H within 2.45, 2.2 and 2.25, and H to O within 1.3.", "film's_making": "The film is modelled by 7 cubic, periodic and stoichiometric cells of 150 atoms, with no surface and no hydrogen of their own. A learned potential cooled each from a melt, at 30 K/ps from 1,900 to 700 K, at no pressure. Most compositions were cooled more slowly, but those like this one then tend to crystallise. 1 more of this film's cells was dropped for beginning to crystallise. r²SCAN relaxed the cells to zero pressure, though a cube keeps a shear stress of about 1 GPa, and aged them: it put a vacancy (neutral, and +2) or a proton at each O, or a hydride beside each metal atom, relaxed, undid that and relaxed again, and kept any form that was over 0.04 eV lower with no O–O or metal–metal bond. A wider search can still find lower ones. A sputtered or ALD film isn't made so, and its structure may differ.", "known_errors": "Against PySCF's r²SCAN with all electrons in 11 small molecules, the gradients at In, Ga and Zn were on average 10 to 12% too small with the usual potentials, and 2 to 4% with semicore ones, which free the next s and p shells. With either they were about 4% too small at O, and 3% too large at H. In four cells of amorphous InGaZnO₄, semicore potentials raised In's by 10%, Ga's by 9% and Zn's by 4%. No value here is corrected for that. In five defects' cells with the usual potentials, a cutoff of 600 eV or four k-points moved an element's in r²SCAN by under 1% on average. No larger cell was tried, and no second code has repeated a film.", "lab_check": "Against seven measured couplings of Zn, Ga and O in crystalline oxides and hydroxides, r²SCAN's median miss was 20%, which misses our bar of 15%, LAK's 20% and HSE06's 18%. r²SCAN's were 20 to 26% too small at three Ga, 43% at the one Zn, and up to 17% too large at three O. With semicore potentials, which we tried afterwards, its median miss was 18%. We found none at In or H, or in a film.", "series": "Quadrupole couplings: added H atoms in amorphous Ga–Zn oxide (Ga:Zn = 1:5)", "cell": {"name": "cell 4, site 96", "atoms_with_no_defect": "Ga12 Zn60 O78", "side_Å": 12.46, "film's_density_g/cm³": 5.27}, "charge": "−1", "hydrogen_is": "H on metal", "atoms_within_4_Å_of_the_defect_or_described_below,_by_their_numbers_in_this_cell,_xyz_in_Å": "H 150: 0.00 0.00 0.00; Zn 54: -1.07 0.07 1.11; Zn 57: 1.05 1.03 -1.39; O 144: 1.64 -0.92 -1.62; O 87: -0.75 1.95 -1.51; Zn 26: 1.66 1.17 1.77; Zn 20: 2.01 -1.96 0.19; O 98: 2.22 -0.68 1.65; O 96: -0.62 -2.64 -1.17; O 83: 2.09 2.09 0.00; Zn 56: -1.74 0.52 -2.42; O 148: 0.09 0.84 2.96; Ga 5: 0.25 -1.74 -2.56; O 81: -2.16 1.70 1.54; O 72: -1.85 -1.09 2.35; Zn 52: -0.63 3.36 -0.05; O 78: -2.93 -0.83 -1.72; O 147: -0.62 -0.51 -3.68; Ga 11: -0.96 2.33 2.81; Ga 9: -2.44 -2.59 -1.52; O 74: -0.01 3.50 1.76; Zn 47: -0.50 -0.82 3.87", "about_this_form": ["This form came from a search for H on metal, which usually isn't the lowest at this charge: in r²SCAN a hydroxyl beside a metal–metal bond is often lower."], "nuclei": [{"nucleus": "²H of atom 150", "is": "an H on metal", "neighbours_(and_how_many_O_each_metal_has)": "Zn at 1.54 Å (3 O), Zn at 2.02 Å (4 O); nearest O at 2.48 and 2.58 Å", "C_Q_MHz": {"r²SCAN": 0.081, "LAK": 0.084, "HSE06": 0.082}, "η": {"r²SCAN": 0.01, "LAK": 0.01, "HSE06": 0.02}}, {"nucleus": "¹⁷O of atom 87", "is": "the most changed O within 4 Å", "neighbours_(and_how_many_O_each_metal_has)": "Zn at 1.97 Å (4 O), Zn at 2.03 Å (4 O), Zn at 2.03 Å (4 O), Zn at 2.12 Å (4 O)", "from_the_defect_Å": 2.58, "in_the_perfect_film": "Zn at 1.91 Å (3 O), Zn at 2.02 Å (4 O), Zn at 2.06 Å (4 O), Zn at 2.12 Å (4 O)", "moved_from_there_Å": 1.16, "in_the_perfect_film_in_r²SCAN": {"C_Q_MHz": -1.56, "η": 0.99}, "C_Q_MHz": {"r²SCAN": 4.52, "LAK": 4.25, "HSE06": 4.66}, "η": {"r²SCAN": 0.28, "LAK": 0.3, "HSE06": 0.27}}, {"nucleus": "⁶⁷Zn of atom 54", "is": "the nearest metal to an H on metal", "neighbours": "O at 1.87, 2.00 and 2.31 Å; H at 1.54 Å; nearest metal Ga at 2.82 Å", "from_the_defect_Å": 1.54, "in_the_perfect_film": "O at 1.86, 1.91 and 2.02 Å; nearest metal Ga at 2.92 Å", "moved_from_there_Å": 0.36, "in_the_perfect_film_in_r²SCAN": {"C_Q_MHz": 40.3, "η": 0.99}, "C_Q_MHz": {"r²SCAN": 40.7, "LAK": 41.4, "HSE06": -41.7}, "η": {"r²SCAN": 0.96, "LAK": 0.94, "HSE06": 1.0}}], "other_atoms_within_4_Å": {"columns": "the atom (and its neighbours), its distance from the defect in Å, C_Q in MHz in the perfect film in r²SCAN, the same here in r²SCAN, LAK and HSE06, and η here in r²SCAN", "rows": ["Zn 57 (4 O and 1 H, was 4 O) 2.02 -8.0 9.1 9.3 9.2 0.94", "O 144 (GaZn3) 2.48 -0.91 1.00 0.99 1.00 0.73", "Zn 26 (4 O) 2.70 18.3 16.3 16.7 16.4 0.34", "Zn 20 (4 O) 2.81 8.0 -7.4 -7.5 -7.7 0.76", "O 98 (GaZn2) 2.85 5.27 5.22 4.91 5.39 0.30", "O 96 (Ga2Zn) 2.95 4.44 5.21 4.89 5.37 0.66", "O 83 (Zn4) 2.96 -1.52 -1.33 -1.27 -1.36 0.97", "Zn 56 (4 O) 3.03 -13.4 27.0 27.5 27.3 0.24", "O 148 (GaZn3, was GaZn2) 3.08 4.04 3.78 3.55 3.88 0.24", "Ga 5 (4 O) 3.10 7.4 6.7 6.7 6.9 0.61", "O 81 (Ga2Zn) 3.14 -4.66 5.22 5.02 5.36 0.63", "O 72 (Zn4) 3.19 2.78 2.53 2.34 2.62 0.37", "Zn 52 (4 O) 3.42 -20.6 -20.9 -21.2 -21.6 0.96", "O 78 (Ga2Zn) 3.49 4.92 4.93 4.52 5.15 0.55", "O 147 (GaZn3) 3.77 3.28 -3.27 3.08 -3.44 1.00", "Ga 11 (4 O) 3.77 9.6 11.7 11.8 12.0 0.34", "Ga 9 (4 O) 3.87 -13.4 13.7 13.5 14.1 0.92", "O 74 (GaZn2) 3.92 4.31 4.07 3.75 4.23 0.30", "Zn 47 (4 O) 3.98 23.8 23.8 24.4 24.2 0.19"]}, "run_times": ["r²SCAN ground state, with core levels and field gradients, in VASP, 2 runs (150 to 151 atoms): 478 to 489 s each on 16 vCPUs (AMD EPYC, Intel Xeon).", "LAK ground state, with core levels and field gradients, in VASP (151 atoms): 517 s on 16 vCPUs (AMD EPYC).", "HSE06 ground state, with core levels and field gradients, in VASP (151 atoms): 2,663 s on 16 vCPUs (Intel Xeon)."]}